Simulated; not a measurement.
{"formula": "RuGa3", "space_group": "P4_2/mnm", "property": "point defect", "of": {"defect": "interstitial H"}, "method": {"name": "r²SCAN supercell at one k-point, searched from several starting structures in PBEsol, corrected for its size, and set against HSE06's band edges", "program": "VASP 6.6.1, with our DFT code for the band edges and the permittivity, and pydefect 0.10.1 for the correction", "known_error": "Hydrogen's levels were 0.07 eV from measured ones on average in eight semiconductors; formation energies were 0.5 eV off for Schottky and Frenkel pairs, nearly all in halides, and a like calculation of neutral oxygen vacancies was 0.8 eV off."}, "notes": ["Charges from +1 to −1 were calculated, in a supercell of 64 atoms whose images lie 11.3 Å apart. There, at one mean-value k-point, away from Γ, VASP relaxed ten defect structures with PBEsol, and then, with r²SCAN, the best at each charge that the defect held. A relaxation stops, often at its first step in the second functional, once it is predicted to gain under 4 meV more in the first or 8 meV in the second, and that gain is counted. One that runs out of steps may have up to 50 meV left. The size correction (after Kumagai and Oba) uses a static permittivity of 31 to 40 by axis.", "H₂ is taken as no richer than at 1000 K and 1 bar, and all else is at 0 K.", "Only its likeliest places were calculated, so a lower one may have been missed. Only the nearest neighbours are listed, so longer bonds may be left out.", "The remaining notes are on the crystal's structure and ground state.", "In an intermetallic compound, boride, carbide or silicide of a transition metal, the gap in r²SCAN can be too wide as well as too narrow."], "structure": {"cell": {"a": 6.461, "c": 6.727}, "sites": [["Ru", "4f", 0.1598, 0.1598, 0], ["Ga", "4c", 0, 0.5, 0], ["Ga", "8j", 0.3455, 0.3455, 0.2655]], "relaxed_in": "r²SCAN", "starting_structure": "a measured one from the Crystallography Open Database"}, "values": {"host_band_gap_eV": 0.8, "stable_charges": [1, -1], "transition_levels": [{"charges": "+1/-1", "above_valence_band_eV": 0.64, "below_conduction_band_eV": 0.16}], "formation_energy_with_fermi_level_at_valence_band_top_eV": {"+1": 0.68, "-1": 1.95}, "formation_energy_with_fermi_level_in_mid_gap_eV": 1.08, "growth_for_these_energies": {"favours_the_defect": "most", "chemical_potentials_from_elements_at_0_K_eV": {"H": -0.71}, "in_equilibrium_with": ["H₂ gas at 1000 K and 1 bar"]}}, "ground_state": {"method": "r²SCAN", "program": "our DFT code", "energy_above_hull_meV_per_atom": 0, "magnetic_order": "none"}, "notes_on_the_results": {"notes": ["Aligned by the mean electrostatic potential, HSE06's valence-band top lies 0.12 eV below r²SCAN's, and its conduction-band bottom 0.09 eV above r²SCAN's, whose gap is 0.59 eV with the supercell's settings. Unless it is said below, a deep level stays put while those edges move, so its depth changes by that edge's shift.", "The level (+1/−1) takes more than one electron at once (negative U), and there the charge 0 lies 0.16 eV higher by a hydrogen-like estimate.", "At a charge of +1, it has 1 Ru at 1.65 Å. At a charge of −1, it has 4 Ga at 1.97 to 2.30 Å."]}, "run_times": {"this_property": ["Our DFT code, r²SCAN single point (16 atoms, 36 k-points): 17 s on 4 vCPUs (Intel Xeon).", "Our DFT code, HSE06 single point with band energies (16 atoms, 54 k-points, bands at 5 k-points): 3.5 min on 16 vCPUs (Intel Xeon).", "Our DFT code, r²SCAN single point with band energies (16 atoms, 5×5×5 k-mesh, bands at 4 k-points): 21 s on 4 vCPUs (Intel Xeon Platinum 8259CL).", "Our DFT code, r²SCAN DFPT Γ-point phonons, permittivity and Born charges with their ground state (16 atoms, 5×5×5 k-mesh, further k-points of its own for the field's response): 2.9 min on 16 vCPUs (AMD EPYC).", "pydefect, finite-size charge corrections, 10 runs: 2 to 3 s each on 4 vCPUs (AMD EPYC), summing to 27 s.", "Its runs, timed or not, include those on the perfect crystal, and any on an element, but not those behind its hull of competing phases."]}}